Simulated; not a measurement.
{"guest": "F", "face": "tetragonal WSi₂(112)", "about": "F on the face and between the atoms under it. That bears on whether it gathers at the face of a growing film of WSi2, or is buried in it. The face was cut from the crystal with a = 3.23, c = 7.86 Å, with Si outermost. Its outer atoms shift off their symmetric places, in patterns that lie within 0.02 eV a cell of one another.", "coverage": "4 F atoms in the cell, or 4.8 on each nm². One goes under the face while the others stay on their sites.", "method": "Plane-wave PAW DFT in VASP 6.6.1, with its usual datasets at 450 eV. rev-vdW-DF2 made the structures, from the proposals of the learned potential PET-MAD. RPBE, BEEF-vdW and r²SCAN+rVV10 are single points on those, with all lengths scaled to each one's own lattice. The face is an ideal one, in a small cell with no other defect, and energies are electronic unless they say otherwise. The slab is W20Si48, 10.4 Å thick with its lowest 20 atoms held, in a cell of 0.83 nm² by 24 Å. Its k-mesh is 3×2 shifted for structures and 4×4 shifted for energies, which are extrapolated from a Gaussian smearing of 0.2 eV, and have a dipole correction. The slab's runs have no spin, and each state was tested for a magnet from one start in rev-vdW-DF2. Against rev-vdW-DF2's, lengths are +0.5% in RPBE, +0.0% in BEEF-vdW, -0.6% in r²SCAN+rVV10. A depth is measured from the surface that a ball of radius 4 Å traces as it rolls over the film's nuclei. An atom is on the face where that is negative, shallow down to 2.15 Å, and deep from there to 4.3 Å.", "search": "PET-MAD relaxed 64 layers on the lone atom's sites, and DFT 3 of them. The layer is the lowest whose atoms all stay apart and on the face. The atom that goes under is PET-MAD's most weakly bound, among those whose removal moves no other by over 0.9 Å, if there are any. PET-MAD relaxed 480 starts of that atom, on the face and under it, and found 91 minima that leave the other atoms on their sites. DFT relaxed the lowest few of each zone. A zone's state is the lowest that ended there. Any structure in which whole planes of the film had slid was set aside, even if lower, since these values are for the unfaulted film. PET-MAD then tried 96 bands between near minima, and 48 pushes of the atom. A top is the highest saddle that DFT converged on the lowest route that was found between two states, and was followed down on both sides. A route may begin at any site on the face whose depth is less than −0.8 Å, since moves along the face are taken to be easier. A lower state or route may exist, and a hop this near the face needn't have the bulk's barrier. Last, as a test, each buried state with a film atom over 0.6 Å off its clean site was shaken at random, by about 0.08 Å an atom, and relaxed again. One such shake can miss an unstable state.", "known_errors": ["Our check against measurements, mostly quoted ones, had only lone atoms in pure metals, with no halogen and only two on a lattice site. It added the interstitials' zero-point energies. For the deepest H's energy against the enthalpy of solution in the bulk, in 14 cases (H), rev-vdW-DF2 was off by a mean 0.11 eV (24% of their mean size), and by 21% in the changes between them, which met our mark. The first figure is 42% in RPBE, 52% in BEEF-vdW and 23% in r²SCAN+rVV10. For the face's state against the deepest, beside the enthalpy of segregation, in 15 cases (C, S, Si and H), rev-vdW-DF2 was off by a mean 0.29 eV (23% of their mean size), and by 56% in the changes between them, which missed our mark. The first figure is 25% in RPBE, 25% in BEEF-vdW and 30% in r²SCAN+rVV10. Those on a lattice site were off by 0.70 eV (50%) and 0.75 eV (79%), against measurements that we had marked beforehand as weak.", "For the barriers against measured ones, most of which are of diffusion in the bulk and were set beside the inner hop's, in 15 cases (C, H, N and O), rev-vdW-DF2 was off by a mean 0.24 eV (18% of their mean size), and by 34% in the changes between them, which missed our mark. The first figure is 17% in RPBE, 19% in BEEF-vdW and 19% in r²SCAN+rVV10.", "In random samples, the differences between a case's states and tops moved by a mean 0.01 eV (1% of their mean size) and at most 0.10 eV, in 174 cases, with two more k-points each way in rev-vdW-DF2. Lone atoms' formation energies then moved by a mean 0.01 eV (1% of their mean size) and at most 0.14 eV, in 171 cases. The Bader charges' grid wasn't tested.", "Our DFT code, a second code with its own datasets, differed on the energies between states and tops by a mean 0.02 eV (1% of their mean size) and at most 0.14 eV, in 122 cases, and in r²SCAN+rVV10 by a mean 0.02 eV (1% of their mean size) and at most 0.15 eV, in 122 cases. It didn't repeat the formation energies.", "On lattice sites, a larger slab moved those differences in rev-vdW-DF2 by a mean 0.11 eV (13% of their mean size) and at most 0.53 eV, in 18 cases, and the formation energies by a mean 0.09 eV (5% of their mean size) and at most 0.59 eV, in 20 cases.", "Between the atoms, a larger slab moved those differences in rev-vdW-DF2 by a mean 0.08 eV (4% of their mean size) and at most 0.37 eV, in 9 cases, and the formation energies by a mean 0.05 eV (4% of their mean size) and at most 0.20 eV, in 9 cases.", "With three times the starts, on the same potential, 1 of 119 states and 1 of 15 tops were new or over 0.05 eV lower."], "states": {"on the face": {"mean_formation_energy_eV": {"from": "HF less ½ H2, in the gas", "rev-vdW-DF2": -1.71, "RPBE": -1.54, "BEEF-vdW": -1.71, "r²SCAN+rVV10": -1.85, "range": "0.31 eV, 18% of their mean size", "signs": "agree"}, "in_rev-vdW-DF2": {"depth_Å": -1.63, "height_over_the_clean_face's_outermost_atoms_Å": 1.7, "nearest_neighbours_Å": {"Si": [1.63]}, "nearest_other_guest_Å": 4.54, "bader_charge_e": -0.83, "largest_move_of_a_film_atom_Å": 0.08, "strain_energy_of_the_film_without_its_guests_on_the_structures_mesh_eV": 0.17, "wavenumbers_cm-1": "61i 124 621", "it_and_its_neighbours_Å": "F 0.00 0.00 1.70; Si 0.00 -0.07 0.08; F -4.56 0.00 1.70; F 0.00 4.54 1.70; F 0.00 -4.54 1.70"}}, "shallow": {"energy_over_that_on_the_face_eV": {"rev-vdW-DF2": 3.93, "RPBE": 4.35, "BEEF-vdW": 4.21, "r²SCAN+rVV10": 4.13, "range": "0.42 eV, 10% of their mean size", "signs": "agree"}, "in_rev-vdW-DF2": {"depth_Å": 1.6, "height_over_the_clean_face's_outermost_atoms_Å": -2.08, "nearest_neighbours_Å": {"Si": [1.78], "W": [2.19]}, "nearest_other_guest_Å": 4.55, "bader_charge_e": -0.91, "largest_move_of_a_film_atom_Å": 1.27, "strain_energy_of_the_film_without_its_guests_on_the_structures_mesh_eV": 1.92, "wavenumbers_cm-1": "229 297 438", "it_and_its_neighbours_Å": "F 0.00 0.00 -2.08; Si 0.05 -0.39 -0.34; W 0.04 1.90 -3.16; F 2.28 -3.90 1.74; F -2.39 0.71 1.72; F 2.47 0.71 1.73"}}, "deep": {"energy_over_that_on_the_face_eV": {"rev-vdW-DF2": 5.86, "RPBE": 6.29, "BEEF-vdW": 6.21, "r²SCAN+rVV10": 6.24, "range": "0.43 eV, 7% of their mean size", "signs": "agree"}, "in_rev-vdW-DF2": {"depth_Å": 4.12, "height_over_the_clean_face's_outermost_atoms_Å": -5.05, "nearest_neighbours_Å": {"Si": [1.84], "W": [2.15, 2.16]}, "nearest_other_guest_Å": 7.15, "bader_charge_e": -0.91, "largest_move_of_a_film_atom_Å": 1.02, "strain_energy_of_the_film_without_its_guests_on_the_structures_mesh_eV": 2.38, "wavenumbers_cm-1": "333 362 392", "it_and_its_neighbours_Å": "F 0.00 0.00 -5.05; Si 0.94 0.07 -3.46; W 0.59 0.09 -7.11; W -1.77 1.22 -5.06; F 2.84 -3.39 1.77; F -1.84 1.16 1.77; F 2.94 1.13 1.76"}}}, "barriers": {"rates": "By transition-state theory for one atom, at kT/h over the highest in free energy of the top and the two states, with no tunnelling or count of equivalent paths. Only that atom vibrates, harmonically and as in rev-vdW-DF2, with modes under 50 cm⁻¹ raised to that. At a top it has the two modes across its own motion.", "°C": [200, 300, 400], "from the face to the shallow state": {"route": "PET-MAD's route has 3 saddles, of which DFT tried the highest 2. DFT tried the tops of 3 routes.", "inward": {"barrier_eV": {"rev-vdW-DF2": 4.93, "RPBE": 5.29, "BEEF-vdW": 5.13, "r²SCAN+rVV10": 5.29, "range": "0.36 eV, 7% of their mean size"}, "rev-vdW-DF2_zero_point_change_to_the_top_eV": -0.01, "rev-vdW-DF2_prefactor_at_300_°C_per_s": "9.7e+11", "log10_rate_constant_per_s": {"rev-vdW-DF2": [-40.4, -31.3, -24.9], "RPBE": [-44.3, -34.5, -27.6], "BEEF-vdW": [-42.6, -33.1, -26.4], "r²SCAN+rVV10": [-44.3, -34.5, -27.6], "range": [3.9, 3.2, 2.7]}}, "outward": {"barrier_eV": {"rev-vdW-DF2": 1.0, "RPBE": 0.94, "BEEF-vdW": 0.92, "r²SCAN+rVV10": 1.16, "range": "0.24 eV, 24% of their mean size"}, "rev-vdW-DF2_zero_point_change_to_the_top_eV": -0.02, "rev-vdW-DF2_prefactor_at_300_°C_per_s": "6.0e+12", "log10_rate_constant_per_s": {"rev-vdW-DF2": [2.3, 4.2, 5.5], "RPBE": [2.9, 4.7, 5.9], "BEEF-vdW": [3.2, 4.9, 6.1], "r²SCAN+rVV10": [0.6, 2.8, 4.3], "range": [2.6, 2.1, 1.8]}}, "top_in_rev-vdW-DF2": {"depth_Å": 0.64, "height_over_the_clean_face's_outermost_atoms_Å": -0.7, "nearest_neighbours_Å": {"Si": [1.83], "W": [2.25]}, "nearest_other_guest_Å": 3.39, "bader_charge_e": -0.9, "largest_move_of_a_film_atom_Å": 2.38, "strain_energy_of_the_film_without_its_guests_on_the_structures_mesh_eV": 3.53, "wavenumbers_cm-1": "268 391", "it_and_its_neighbours_Å": "F 0.00 0.00 -0.70; Si 1.02 -0.58 0.70; W -1.72 -1.36 -1.21; F 2.84 -3.78 1.72; F -2.21 0.79 1.75; F 3.50 0.93 1.69"}, "minima_on_its_two_sides_in_rev-vdW-DF2": {"outer": {"is": "with a further guest on another site", "depth_Å": -1.18, "eV_against_the_top_on_the_structures_mesh": -4.01}, "inner": {"is": "shallow", "depth_Å": 1.6, "eV_against_the_top_on_the_structures_mesh": -0.98}}}, "from the shallow state to the deep state": {"route": "PET-MAD's route has 2 saddles, of which DFT tried the highest 2. DFT tried the tops of 3 routes.", "inward": {"barrier_eV": {"rev-vdW-DF2": 2.93, "RPBE": 2.89, "BEEF-vdW": 3.01, "r²SCAN+rVV10": 3.11, "range": "0.22 eV, 7% of their mean size"}, "rev-vdW-DF2_zero_point_change_to_the_top_eV": -0.01, "rev-vdW-DF2_prefactor_at_300_°C_per_s": "5.8e+12", "log10_rate_constant_per_s": {"rev-vdW-DF2": [-18.3, -12.9, -9.0], "RPBE": [-17.9, -12.5, -8.7], "BEEF-vdW": [-19.1, -13.6, -9.6], "r²SCAN+rVV10": [-20.3, -14.5, -10.4], "range": [2.4, 2.0, 1.7]}}, "outward": {"barrier_eV": {"rev-vdW-DF2": 1.0, "RPBE": 0.95, "BEEF-vdW": 1.01, "r²SCAN+rVV10": 1.0, "range": "0.06 eV, 6% of their mean size"}, "rev-vdW-DF2_zero_point_change_to_the_top_eV": -0.02, "rev-vdW-DF2_prefactor_at_300_°C_per_s": "8.1e+12", "log10_rate_constant_per_s": {"rev-vdW-DF2": [2.4, 4.3, 5.6], "RPBE": [2.9, 4.7, 5.9], "BEEF-vdW": [2.3, 4.2, 5.5], "r²SCAN+rVV10": [2.4, 4.2, 5.6], "range": [0.6, 0.5, 0.4]}}, "top_in_rev-vdW-DF2": {"depth_Å": 3.5, "height_over_the_clean_face's_outermost_atoms_Å": -4.33, "nearest_neighbours_Å": {"Si": [1.64], "W": [2.13]}, "nearest_other_guest_Å": 6.62, "bader_charge_e": -1.01, "largest_move_of_a_film_atom_Å": 0.69, "strain_energy_of_the_film_without_its_guests_on_the_structures_mesh_eV": 3.01, "wavenumbers_cm-1": "215 554", "it_and_its_neighbours_Å": "F 0.00 0.00 -4.33; Si 0.95 1.30 -3.99; W 0.58 -1.48 -2.92; F 2.99 -2.57 1.78; F -1.79 1.96 1.74; F 2.89 2.04 1.80"}, "minima_on_its_two_sides_in_rev-vdW-DF2": {"outer": {"is": "shallow", "depth_Å": 1.6, "eV_against_the_top_on_the_structures_mesh": -2.94}, "inner": {"is": "deep", "depth_Å": 3.53, "eV_against_the_top_on_the_structures_mesh": -0.66}}}}, "doubts": ["Some of these results are doubtful; see the notes after them."], "notes_on_the_results": {"doubts": ["The shallow state has one of the film's atoms 1.2 Å off its site, so its energy includes that rearrangement.", "The deep state isn't the lowest that was found. A structure with one of the film's atoms moved by over 1.5 Å lies 0.68 eV lower, in rev-vdW-DF2 on the structures' mesh, and such structures weren't sought for themselves."]}, "run_times": ["rev-vdW-DF2 single points on a crystal at several volumes in VASP (3 atoms): 327 s on 16 vCPUs (Intel Xeon).", "RPBE single points on a crystal at several volumes in VASP (3 atoms): 76 s on 16 vCPUs (Intel Xeon).", "BEEF-vdW single points on a crystal at several volumes in VASP (3 atoms): 552 s on 16 vCPUs (AMD EPYC).", "r²SCAN+rVV10 single points on a crystal at several volumes in VASP (3 atoms): 250 s on 16 vCPUs (AMD EPYC).", "a search with the learned potential PET-MAD, 9 runs (68 to 72 atoms): 22 to 7,111 s each on 16 vCPUs (AMD EPYC, Intel Xeon).", "rev-vdW-DF2 relaxation of a slab in VASP, with the learned potential PET-MAD choosing the steps, 22 runs (68 to 72 atoms): 326 to 2,305 s each on 16 vCPUs (AMD EPYC, Intel Xeon).", "rev-vdW-DF2 single point on a slab in VASP, with Bader's charges by critic2, 9 runs (68 to 72 atoms): 462 to 802 s each on 16 vCPUs (AMD EPYC, Intel Xeon).", "RPBE, BEEF-vdW and r²SCAN+rVV10 single points on a slab in VASP, 6 runs (68 to 72 atoms): 2,235 to 8,722 s each on 16 vCPUs (AMD EPYC, Intel Xeon).", "rev-vdW-DF2 test for spin in VASP (68 atoms): 1,015 s on 16 vCPUs (AMD EPYC).", "rev-vdW-DF2 test for spin, force constants of a guest, and single point without it in VASP, 5 runs (72 atoms): 1,213 to 2,216 s each on 16 vCPUs (AMD EPYC, Intel Xeon).", "rev-vdW-DF2 search for a saddle in VASP, with the learned potential PET-MAD choosing the steps, 9 runs (72 atoms): 913 to 3,268 s each on 16 vCPUs (AMD EPYC, Intel Xeon).", "rev-vdW-DF2 relaxations from a saddle's two sides in VASP, with the learned potential PET-MAD choosing the steps, 3 runs (72 atoms): 2,086 to 2,831 s each on 16 vCPUs (AMD EPYC, Intel Xeon).", "rev-vdW-DF2 band between two minima in VASP, with the learned potential PET-MAD choosing the steps (72 atoms): 8,717 s on 32 vCPUs (AMD EPYC).", "rev-vdW-DF2 relaxation of a molecule, and its single points in four functionals, in VASP, 2 runs (2 atoms): 132 to 278 s each on 16 vCPUs (AMD EPYC, Intel Xeon)."]}